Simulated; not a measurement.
{"formula": "Fe2Al", "space_group": "Cmcm", "property": "relaxed structure and formation energy", "method": {"name": "r²SCAN", "program": "dft", "known_error": "On magnetic metals in our tests, it missed measured formation enthalpies by 0.08 eV per atom and volumes by 2% on average. Its competing phases and elements may have used any of our builds. Put on one zero, their energies agreed within 0.13 meV per atom in nine of ten, but about one magnetic run in fifty ended in another state."}, "notes": ["A learned potential took the relaxation's first steps, and DFT finished it. No distortion of lower symmetry was looked for, except any that an order of spins or orbitals brings, so the crystal may be unstable against one.", "The hull is built from a list of measured and predicted phases of these elements, in the same method. Most of those were relaxed by a learned potential and then loosely by DFT, which in a few left the potential's cell as it was.", "In our tests the cohesive energies of 22 transition metals missed by 0.4 eV per atom on average, and a compound carries its elements' errors in proportion.", "The states at the Fermi level are averaged over about 0.1 eV.", "A label such as Fe1 counts that element's sites, in the structure's order.", "The formation energy is relative to ferromagnetic bcc Fe and fcc Al.", "r²SCAN puts the magnetic metals Cr, Fe and Co too low in energy beside many of their compounds, so one that has been made can seem unstable, most of all where that element is among its competing phases. In our tests, the formation energies of CoSb, Co₂P, Zr₂Co, HfCo₂, FeGe, FeSi and Cr₃Si lay about 0.1 to 0.2 eV per atom above measured ones, but those of Pt's alloys with Cr or Fe (CrPt₃, FePt, FePt₃ and Fe₃Pt) lay about as far below.", "r²SCAN can give a metal moments that are too large, or that the real one lacks, and can choose the wrong order."], "structure": {"cell": {"a": 3.169, "b": 11.733, "c": 4.011}, "sites": [["Fe", "4c", 0, 0.0779, 0.25], ["Fe", "4c", 0, 0.7402, 0.25], ["Al", "4c", 0, 0.4084, 0.25]], "relaxed_in": "r²SCAN", "before_relaxation": {"source": "a calculated one from the Alexandria database", "space_group": "Cmcm", "cell": {"a": 3.024, "b": 11.967, "c": 4.044}, "sites": [["Fe", "4c", 0, 0.0779, 0.25], ["Fe", "4c", 0, 0.7389, 0.25], ["Al", "4c", 0, 0.4082, 0.25]]}}, "values": {"formation_energy_eV_per_atom": -0.183, "energy_above_hull_meV_per_atom": 44, "cohesive_energy_eV_per_atom": 4.49, "band_gap_eV": 0.0, "states_at_fermi_level_per_eV_per_atom": 0.45, "unenhanced_sommerfeld_coefficient_mJ_per_K2_per_mol_of_atoms": 1.06, "density_g_per_cm3": 6.18, "volume_Å3_per_atom": 12.43, "magnetic_order": "ferromagnetic", "kind_of_order_is_decided_in_this_method": true, "net_moment_μB_per_formula_unit": 4.99, "dimensions_of_bonding": 3, "is_polar": false, "nearest_neighbours_Å": {"Fe–Fe": 2.48, "Fe–Al": 2.53}, "neighbours": {"Fe1": "6 Fe (2 at 2.48, 2 at 2.71 and 2 at 2.93 Å) and 6 Al (2 at 2.54 and 4 at 2.56 Å)", "Fe2": "8 Fe (2 at 2.48, 4 at 2.57 and 2 at 2.93 Å) and 4 Al (2 at 2.53 and 2 at 2.66 Å)", "Al": "10 Fe at 2.53 to 2.66 Å and 2 Al at 2.94 Å"}, "lowest_mixture_of_other_formulas": [{"formula": "Fe3Al", "space_group": "R-3m", "share_of_atoms": 0.741, "formation_energy_eV_per_atom": -0.188, "structure_is_from": "our own calculations"}, {"formula": "Fe3Al4", "space_group": "C2/m", "share_of_atoms": 0.259, "formation_energy_eV_per_atom": -0.251, "structure_is_by_analogy": true}], "energy_above_that_mixture_meV_per_atom": 21}, "notes_on_the_results": {"notes": ["The crystal lies 44 meV per atom above another structure of this formula, one from Alexandria in space group P-3m1. That structure has a formation energy of −0.227 eV per atom and 12.3 Å³ per atom, and is listed with 3 atoms in its primitive cell. On its own mesh of k-points, that structure's gap is zero in r²SCAN."]}, "run_times": {"relaxation_and_ground_state": ["The learned potential PET-OMat, first guess at the structure, which DFT may not use (6 atoms): 13 s on 4 vCPUs (AMD EPYC).", "r²SCAN single point, 8 runs: from 7 s (6 atoms, 120 k-points, spin-polarised) to 23 s (6 atoms, 640 k-points, spin-polarised, light settings) on 4 vCPUs (AMD EPYC), summing to 98 s.", "r²SCAN single point, 16 runs (spin-polarised): from 8 s (12 atoms, 320 k-points, light settings) to 16 s (12 atoms, 378 k-points, light settings) on 16 vCPUs, summing to 2.7 min.", "r²SCAN relaxation, 7 runs (spin-polarised): from 13 s (6 atoms, 560 k-points, 8 steps) to 53 s (12 atoms, 288 k-points, 17 steps) on 16 vCPUs (AMD EPYC), summing to 2.9 min.", "r²SCAN single point with band energies (6 atoms, 1,296 k-points, bands at 462 k-points, spin-polarised): 22 s on 16 vCPUs (AMD EPYC).", "Together these used 1.7 vCPU-hours."]}}